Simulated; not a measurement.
{"title": "As in place of C, by its depth in H-covered diamond(110)", "sort": "surface segregation", "process": "epitaxy on diamond from the vapour, or its doping, pretreatment or contamination", "equation": "As (deep) + C (shallow) → As (shallow) + C (deep)", "surface": "H-covered diamond(110): unreconstructed. Each dangling bond bears H.", "series": [{"series": "surface segregation, as the crystal changes (dopant: As; face: (110); cover: H)", "what_changes": "the crystal", "here": "diamond"}, {"series": "surface segregation, as the dopant changes (crystal: diamond; face: (110); cover: H)", "what_changes": "the dopant", "here": "As"}, {"series": "surface segregation, as the face changes (dopant: As; crystal: diamond; cover: H)", "what_changes": "the face", "here": "(110)"}], "method": {"slab": "The slab has 8 atomic layers, and was built at the bulk's r²SCAN+rVV10 lattice constants. Its lowest layer is held, as is the underside's ending of H. The top's reconstruction and cover were chosen, and weren't tested against others. The dopant was relaxed from the lattice's sites. No other form, such as an interstitial, was searched for. For this record DFT relaxed all but the 48 held atoms of the slab's 240 (AsC₁₉₁H₄₈), in a periodic cell of 10.06 by 10.67 Å at 90° (1.07 nm²) that is 22.5 Å high.", "dft": "Plane-wave PAW DFT in our DFT code, with a cutoff of 510 eV (around which the plane waves fade out), a 2×2 mesh of k-points shifted from Γ by 0.5 and 0.5 of a step, Gaussian smearing of 0.02 eV and a dipole correction. Each gas is one molecule in a box, at the same cutoff. Structures were converged on r²SCAN+rVV10's own forces, to 0.03 eV/Å unless a doubt says otherwise, by our optimiser, in which a learned potential only chooses the next point. Each energy is then a single point with a search for lower electronic states, magnetic ones included. The values in HSE06-D3(BJ), rev-vdW-DF2, RPBE and ωB97M-V are such single points on r²SCAN+rVV10's structures, and not those methods' own minima or saddles. RPBE has no dispersion term, so can put a state that dispersion binds, as it does a large adsorbed molecule, far too high. The values on a finer k-mesh are single points on the same structures.", "search": "Each slab was relaxed by DFT from the built lattice, with no search for rebuilt forms, so a lower form may exist.", "warnings": "The optimiser's points go through the program's interface for dynamics, which can warn of a trajectory's energy whenever the search jumps to an unrelated structure. A real change of electronic state at a given structure shows against its single point, and is then listed as a doubt."}, "known_errors": ["This sort of step missed our check against measurements. Against 6 measured segregation enthalpies on Si(001) and Ge(001), r²SCAN+rVV10 was off by 0.29 eV on average (53% of their mean size), and too low in 4. On the same structures the error was 0.30 eV (53%) in HSE06-D3(BJ), 0.26 eV (47%) in rev-vdW-DF2, 0.28 eV (51%) in RPBE. Of 9 differences over 0.3 eV between those cases, r²SCAN+rVV10 had the right sign in 8, and was off by 0.39 eV (72%) on average. The references are all one laboratory's, from growth that may not have reached equilibrium, and no compound was checked.", "On our structures, mostly of non-metals, VASP's single points repeated 133 of r²SCAN+rVV10's barriers to 0.008 eV on average (1% of their mean size), and 159 reaction energies to 0.012 eV (1%). A finer k-mesh moved such values by under 0.01 eV on average (under 1%), and by 0.17 eV at most.", "Segregation energies can depend more on the k-mesh than that average, where the dopant gives a carrier. A dopant can also give its carrier to the surface's own states, and its energy then needn't have levelled off by the deep reference's layer.", "Energies are electronic ones, extrapolated to no smearing, with no zero-point, thermal or entropy terms and no spin–orbit coupling. They hold for this slab and coverage, and the slab's size wasn't varied for this case."], "doubts": ["Some of these results are doubtful; see the notes after them."], "values": [{"quantity": "segregation energy to the top atomic layer"}, {"quantity": "segregation energy to the second atomic layer"}, {"quantity": "segregation energy to the third atomic layer"}, {"quantity": "segregation energy to the fourth atomic layer"}, {"quantity": "segregation energy to the top atomic layer, with that site's H gone to the gas as ½ H₂"}], "notes": ["HSE06-D3(BJ)'s values are less sure, since the program warned of the state “As in the second atomic layer”, the state “As in the third atomic layer”, the state “As in the fourth atomic layer” and the state “As in the fifth atomic layer” (density in vacuum, gap may close, unstable filling).", "In HSE06-D3(BJ) the total moment of the state “As in the fourth atomic layer” and the state “As in the fifth atomic layer” doesn't fit the number of electrons, since levels are partly filled over the k-points. A state with a gap may lie lower in that method.", "rev-vdW-DF2's values are less sure, since the program warned of the state “As in the second atomic layer”, the state “As in the third atomic layer”, the state “As in the fourth atomic layer” and the state “As in the fifth atomic layer” (density in vacuum).", "RPBE's values are less sure, since the program warned of the state “As in the second atomic layer”, the state “As in the third atomic layer”, the state “As in the fourth atomic layer” and the state “As in the fifth atomic layer” (density in vacuum).", "r²SCAN+rVV10 on a finer k-mesh's values are less sure, since the program warned of the state “As in the second atomic layer”, the state “As in the third atomic layer”, the state “As in the fourth atomic layer” and the state “As in the fifth atomic layer” (density in vacuum)."], "states": {"about": "All of these are r²SCAN+rVV10's, unless a key names another method. An atom's number is its place in the cell, and a bonded neighbour is any atom within about 1.3 times the sum of the covalent radii, which at a saddle can be a mere contact. Atoms' moments are Hirshfeld's. A slab's gap and edges are those of the whole thin slab at its k-points, surface states and underside included, so they aren't the material's own. Those points omit Γ, so they can overstate even the slab's gap, and serve only to compare states. Where a molecule has no bound empty level, its LUMO is a state of its box. The dipole is the whole cell's, and is positive where its positive end is on top.", "each": [{"state": "As in the top atomic layer", "formula": "AsC₁₉₁H₄₈", "forms_relaxed_by_dft": 1, "bonded_neighbours_Å": {"As11": "H239 1.56, C6 1.93, C7 1.93"}, "bader_charges_e": {"As11": 0.84}, "moments_muB": {"cell": 1.0, "C35": 0.49}, "gap_eV": {"r²SCAN+rVV10": 1.73, "HSE06-D3(BJ)": 2.39}, "band_edges_from_the_vacuum_eV": {"r²SCAN+rVV10": {"highest_filled": -3.63, "lowest_empty": -1.9}, "HSE06-D3(BJ)": {"highest_filled": -4.03, "lowest_empty": -1.64}}, "dipole_e_Å": -0.26, "positions_Å": "C6 3.60 2.58 15.77; C7 6.46 2.58 15.77; As11 5.03 3.39 16.77; H239 5.03 2.27 17.87"}, {"state": "As in the second atomic layer", "formula": "AsC₁₉₁H₄₈", "forms_relaxed_by_dft": 1, "bonded_neighbours_Å": {"As35": "C38 1.78, C39 1.78, C59 1.82, C11 1.83"}, "bader_charges_e": {"As35": 1.62}, "moments_muB": {"cell": 1.0}, "gap_eV": {"r²SCAN+rVV10": 0.09, "HSE06-D3(BJ)": 0.04}, "dipole_e_Å": -0.51, "positions_Å": "C11 5.03 3.28 16.04; As35 5.03 4.41 14.61; C38 3.60 5.46 14.47; C39 6.46 5.46 14.47; C59 5.03 3.45 13.06"}, {"state": "As in the third atomic layer", "formula": "AsC₁₉₁H₄₈", "forms_relaxed_by_dft": 1, "bonded_neighbours_Å": {"As59": "C55 1.77, C54 1.77, C83 1.77, C35 1.78"}, "bader_charges_e": {"As59": 1.69}, "moments_muB": {"cell": 1.0}, "gap_eV": {"r²SCAN+rVV10": 0.08, "HSE06-D3(BJ)": 0.04}, "dipole_e_Å": -0.3, "positions_Å": "C35 5.03 4.58 14.69; C54 3.60 2.54 13.18; C55 6.46 2.54 13.18; As59 5.03 3.57 13.22; C83 5.03 4.57 11.75"}, {"state": "As in the fourth atomic layer", "formula": "AsC₁₉₁H₄₈", "forms_relaxed_by_dft": 1, "bonded_neighbours_Å": {"As83": "C87 1.76, C86 1.76, C107 1.77, C59 1.77"}, "bader_charges_e": {"As83": 1.71}, "moments_muB": {"cell": 1.0}, "gap_eV": {"r²SCAN+rVV10": 0.08, "HSE06-D3(BJ)": 0.01}, "dipole_e_Å": -0.13, "positions_Å": "C59 5.03 3.43 13.38; As83 5.03 4.44 11.93; C86 3.60 5.47 11.92; C87 6.47 5.47 11.92; C107 5.03 3.43 10.48"}, {"state": "As in the fifth atomic layer", "formula": "AsC₁₉₁H₄₈", "forms_relaxed_by_dft": 1, "bonded_neighbours_Å": {"As107": "C103 1.76, C102 1.76, C131 1.76, C83 1.76"}, "bader_charges_e": {"As107": 1.72}, "moments_muB": {"cell": 1.0}, "gap_eV": {"r²SCAN+rVV10": 0.08, "HSE06-D3(BJ)": 0.0}, "dipole_e_Å": 0.04, "positions_Å": "C83 5.03 4.57 12.12; C102 3.60 2.54 10.66; C103 6.47 2.54 10.66; As107 5.03 3.56 10.67; C131 5.03 4.57 9.23"}, {"state": "As in the top atomic layer, without that site's H", "formula": "AsC₁₉₁H₄₇", "forms_relaxed_by_dft": 1, "bonded_neighbours_Å": {"As11": "C6 1.87, C7 1.87, C35 2.00"}, "bader_charges_e": {"As11": 0.88}, "gap_eV": {"r²SCAN+rVV10": 3.0, "HSE06-D3(BJ)": 3.43}, "band_edges_from_the_vacuum_eV": {"r²SCAN+rVV10": {"highest_filled": -3.69, "lowest_empty": -0.69}, "HSE06-D3(BJ)": {"highest_filled": -4.14, "lowest_empty": -0.71}}, "dipole_e_Å": -0.13, "positions_Å": "C6 3.61 2.57 15.73; C7 6.46 2.57 15.73; As11 5.03 3.67 16.26; C35 5.03 4.51 14.44"}, {"state": "H₂ in the gas", "formula": "H₂", "bonded_neighbours_Å": {"H1": "H2 0.74"}, "bader_charges_e": {"H1": 0.0}, "homo_lumo_gap_eV": {"r²SCAN+rVV10": 10.91, "HSE06-D3(BJ)": 11.48}}]}, "notes_on_the_results": {"doubts": ["In at least one state a carrier lies partly on the slab's held underside, so the energies may differ from a thick crystal's.", "As DFT relaxed the state “As in the top atomic layer”, As11–C35 parted.", "The slab is bonded otherwise in the state “As in the top atomic layer” than in “As in the fifth atomic layer” (As11–C35 parted), so the energy between them includes that rebuilding.", "The program warned of the electronic state or energy of the state “As in the second atomic layer” (density in vacuum).", "The program warned of the electronic state or energy of the state “As in the third atomic layer” (density in vacuum).", "The program warned of the electronic state or energy of the state “As in the fourth atomic layer” (density in vacuum).", "The program warned of the electronic state or energy of the state “As in the fifth atomic layer” (density in vacuum)."]}, "run_times": ["r²SCAN+rVV10 relaxation in our DFT code, with the learned potential PET-MAD choosing the steps, 6 runs (239 to 240 atoms): 86 to 764 s each on 16 vCPUs (AMD EPYC, Intel Xeon).", "r²SCAN+rVV10 single point in our DFT code, with a search for lower electronic states, 7 runs (239 to 240 atoms): 123 to 587 s each on 16 vCPUs (AMD EPYC, AMD EPYC 9755, Intel Xeon, Intel Xeon 6975P-C, Intel Xeon Platinum 8488C).", "r²SCAN+rVV10 relaxation of a molecule in our DFT code, with the learned potential PET-MAD choosing the steps (2 atoms): 15 s on 8 vCPUs (AMD EPYC).", "r²SCAN+rVV10 single point of a molecule in our DFT code, with a search for lower electronic states, 2 runs (2 atoms): 18 to 20 s each on 8 vCPUs (AMD EPYC).", "rev-vdW-DF2 single point in our DFT code, with a search for lower electronic states, 6 runs (239 to 240 atoms): 137 to 728 s each on 16 vCPUs (AMD EPYC, Intel Xeon, Intel Xeon Platinum 8488C).", "RPBE single point in our DFT code, with a search for lower electronic states, 6 runs (239 to 240 atoms): 118 to 425 s each on 16 vCPUs (AMD EPYC, Intel Xeon).", "HSE06-D3(BJ) single point in our DFT code, with a search for lower electronic states, 6 runs (239 to 240 atoms): 26 to 67 s each on one H100.", "ωB97M-V single point in our DFT code, with a search for lower electronic states, 2 runs (239 to 240 atoms): 50 to 54 s each on one H100.", "r²SCAN+rVV10 single point in our DFT code, with a search for lower electronic states, 5 runs (240 atoms): 322 to 584 s each on 32 vCPUs (AMD EPYC, Intel Xeon).", "rev-vdW-DF2 single point of a molecule in our DFT code, with a search for lower electronic states (2 atoms): 9 s on 8 vCPUs (AMD EPYC).", "RPBE single point of a molecule in our DFT code, with a search for lower electronic states (2 atoms): 6 s on 8 vCPUs (AMD EPYC).", "HSE06-D3(BJ) single point of a molecule in our DFT code, with a search for lower electronic states (2 atoms): 9 s on 8 vCPUs (AMD EPYC).", "ωB97M-V single point of a molecule in our DFT code, with a search for lower electronic states (2 atoms): 22 s on 8 vCPUs (AMD EPYC)."]}